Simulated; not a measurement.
{"material": "amorphous Al₈₄Nb₁₆ oxide", "family": "amorphous high-κ oxides", "design": {"base": "Al", "second": "Nb", "second_percent": 16, "third": null, "third_percent": 0, "fourth": null, "fourth_percent": 0, "nitrogen": 0}, "nominal_atomic_percent": {"Al": 31.58, "Nb": 6.02, "O": 62.41}, "method": "One cell of this glass, which learned potentials quenched from the melt and DFT then relaxed. One cell's values scatter about the glass's. Springs kept the hot anions from pairing. So fast a quench leaves more disorder than a real glass has, and the composition may really crystallise or unmix. VASP then calculated the cells in r²SCAN+rVV10 at one k-point, without spin. A cell counts as relaxed if no force is over 0.15 eV/Å. A learned potential proposes how the ions follow a strain or a field, and directions in which it slides are pinned. That can leave one cell's modulus a fifth too high. The moduli are Voigt's averages, an upper bound. Neighbours are counted within 1.32 times the cation's usual distance to its three nearest anions, and their means are over the cations. The mean bond length averages each kind of bond's median. The formation energy is from the elements' crystals and molecules, whose runs had their own cutoff and k-meshes, with no correction. The electrons' responses are plain r²SCAN's. The spectrum is of independent electrons on a finer mesh, with the empty bands raised by HSE06's shift. Tauc's line is fitted where α is 30,000 to 200,000 per cm, and no gap is given where it ends well below the cells' lowest transitions. The index is at 633 nm, from ε∞ in a finite field, with that spectrum's dispersion.", "check_against_measurements": {"summary": "Against measurements on dense films and bulk glasses of oxides and oxynitrides, this method's mean error, and its root-mean-square error in a change, were: density 1% low and 5% (45 cases); Young's modulus 18% low and 21% (29 cases); index 1% high and 3% (34 cases); dielectric constant κ 3% low and 37% (76 cases); Tauc gap 13% low and 23% (31 cases, and 1 with no value). Over amorphous materials of all sorts, they were 1% high and 2% for 50 bond lengths, and 1% high and 13% for 53 coordination numbers. No formation energy or thermal conductivity was compared.", "properties": {"density": {"bar": "met", "least_change_taken_as_resolved": "12%"}, "Young's modulus": {"bar": "missed, with an error in a change of 21% (23% among films), against a bar of 11% and 64% for predicting no change", "least_change_taken_as_resolved": "26%"}, "refractive index": {"bar": "missed, with an error in a change of 4.1% among films, against a bar of 3.5% and 19% for predicting no change", "least_change_taken_as_resolved": "7%"}, "dielectric constant κ": {"bar": "missed, with an error in a change of 37% (45% among films), against a bar of 15% and 90% for predicting no change", "least_change_taken_as_resolved": "57%"}, "Tauc gap": {"bar": "missed, with an error in a change of 23%, against a bar of 9% and 39% for predicting no change", "least_change_taken_as_resolved": "26%"}, "mean bond length": {"bar": "missed, with an error in a change of 2.7% among films, against a bar of 2% and 22% for predicting no change", "least_change_taken_as_resolved": "4%"}, "mean coordination number": {"bar": "missed, with an error in a change of 13% (15% among films), against a bar of 10% and 69% for predicting no change", "least_change_taken_as_resolved": "17%"}}}, "atoms_in_the_cell": {"Al": 32, "Nb": 6, "O": 63}, "density_g_per_cm3": 3.728, "youngs_modulus_gpa": 161.309, "mean_coordination": 4.974, "mean_bond_length_angstrom": 1.854, "formation_energy_ev_per_atom": -3.149, "static_dielectric_constant": 12.664, "refractive_index": 1.83, "tauc_gap_ev": 4.522, "bulk_modulus_gpa": 117.893, "shear_modulus_gpa": 63.41, "electronic_dielectric_constant": 3.26, "hse06_gap_between_levels_at_gamma_ev": 4.181, "failures": [], "structure_from_the_learned_potential": {"cubic_cell_side_angstrom": 10.306, "positions_angstrom": {"Al": [[1.628, 3.273, 0.69], [7.461, 8.784, 1.725], [0.31, 5.169, 2.651], [6.658, 1.259, 8.897], [2.512, 4.893, 8.249], [0.036, 10.012, 4.557], [2.101, 9.877, 7.122], [2.443, 3.556, 3.417], [7.891, 1.597, 3.928], [10.16, 5.635, 9.852], [8.548, 9.422, 7.22], [2.517, 0.916, 4.139], [3.828, 8.225, 5.205], [1.212, 8.573, 9.845], [7.12, 1.302, 1.374], [0.419, 1.158, 8.779], [8.602, 5.195, 5.179], [3.978, 1.721, 1.389], [5.172, 3.456, 7.424], [7.464, 3.845, 9.736], [4.317, 5.214, 5.283], [6.211, 7.368, 3.871], [5.981, 6.789, 10.242], [0.295, 2.379, 5.657], [3.867, 7.88, 8.232], [5.059, 9.844, 3.195], [9.594, 4.086, 7.482], [8.042, 5.949, 1.933], [5.12, 9.699, 0.184], [3.536, 1.812, 8.754], [9.098, 7.739, 4.473], [1.823, 8.198, 2.694]], "Nb": [[5.902, 4.024, 2.731], [10.168, 0.823, 1.496], [6.782, 6.399, 7.205], [5.503, 0.396, 6.014], [1.283, 5.91, 5.799], [2.882, 6.082, 0.75]], "O": [[1.506, 0.042, 5.509], [9.04, 5.429, 3.476], [1.874, 2.486, 4.855], [6.512, 3.0, 8.41], [0.882, 3.507, 2.32], [1.515, 4.743, 9.947], [8.974, 9.198, 5.475], [3.71, 3.592, 8.445], [2.982, 5.028, 6.443], [0.2, 7.255, 9.517], [9.064, 4.419, 9.165], [4.936, 0.832, 9.41], [4.547, 6.751, 4.506], [3.002, 1.997, 2.759], [6.44, 5.786, 2.97], [7.148, 3.299, 3.82], [2.232, 7.487, 5.833], [7.137, 4.481, 1.091], [4.267, 4.092, 3.875], [8.665, 1.845, 2.226], [9.501, 1.327, 4.723], [9.923, 4.008, 5.595], [5.599, 2.445, 1.548], [0.984, 0.408, 2.981], [7.703, 1.988, 10.135], [0.332, 8.388, 3.711], [6.878, 1.338, 5.396], [4.304, 0.031, 1.589], [5.606, 4.664, 6.295], [7.011, 0.076, 7.618], [5.748, 8.408, 2.398], [3.048, 4.358, 1.563], [2.905, 2.148, 0.103], [9.088, 9.667, 1.623], [0.68, 10.202, 10.247], [7.315, 6.623, 5.231], [7.84, 7.825, 7.659], [2.111, 1.063, 8.081], [5.628, 8.974, 4.875], [9.651, 5.594, 1.205], [6.478, 5.609, 9.0], [3.834, 9.371, 6.683], [3.203, 6.344, 9.036], [1.615, 6.431, 2.266], [4.673, 6.242, 0.992], [5.034, 7.133, 7.105], [7.452, 7.236, 0.751], [10.035, 10.074, 7.859], [4.632, 1.756, 7.051], [4.325, 0.751, 4.493], [0.812, 5.16, 7.603], [8.096, 4.9, 6.871], [0.285, 2.215, 0.03], [6.759, 0.475, 2.977], [9.825, 6.584, 5.61], [5.051, 8.224, 9.563], [2.339, 8.203, 0.918], [7.981, 7.798, 3.149], [6.817, 10.02, 0.486], [3.145, 8.984, 3.666], [1.614, 5.066, 4.174], [2.315, 8.739, 8.473], [10.238, 2.408, 7.47]]}}, "structure_relaxed_by_dft": {"cubic_cell_side_angstrom": 10.266, "positions_angstrom": {"Al": [[1.658, 3.279, 0.695], [7.429, 8.766, 1.672], [0.344, 5.182, 2.666], [6.68, 1.184, 8.923], [2.524, 4.87, 8.2], [10.257, 9.868, 4.5], [1.921, 9.795, 7.107], [2.416, 3.537, 3.434], [7.859, 1.647, 3.973], [10.124, 5.597, 9.818], [8.58, 9.322, 7.14], [2.486, 0.877, 4.118], [3.779, 8.219, 5.186], [1.182, 8.552, 9.814], [7.12, 1.317, 1.405], [0.41, 1.135, 8.74], [8.337, 4.844, 5.018], [3.975, 1.768, 1.397], [5.18, 3.433, 7.418], [7.44, 3.831, 9.701], [4.303, 5.224, 5.274], [6.175, 7.391, 3.853], [5.954, 6.77, 10.14], [0.279, 2.289, 5.644], [3.852, 7.892, 8.142], [5.036, 9.852, 3.193], [9.532, 4.041, 7.415], [8.031, 6.03, 1.92], [5.057, 9.658, 0.192], [3.522, 1.788, 8.701], [9.036, 7.494, 4.438], [1.817, 8.179, 2.665]], "Nb": [[5.94, 4.048, 2.749], [10.098, 0.92, 1.507], [6.793, 6.344, 7.15], [5.477, 0.406, 6.016], [1.243, 5.909, 5.793], [2.895, 6.066, 0.72]], "O": [[1.466, 0.008, 5.447], [9.074, 5.585, 3.54], [1.858, 2.456, 4.855], [6.494, 2.934, 8.418], [0.865, 3.492, 2.314], [1.527, 4.747, 9.913], [8.894, 9.051, 5.393], [3.719, 3.58, 8.434], [2.987, 5.033, 6.423], [0.201, 7.214, 9.48], [9.027, 4.407, 9.112], [4.918, 0.806, 9.349], [4.518, 6.753, 4.473], [2.987, 1.995, 2.764], [6.397, 5.815, 2.925], [7.289, 3.515, 3.989], [2.221, 7.492, 5.847], [7.145, 4.473, 1.123], [4.295, 4.096, 3.847], [8.608, 1.957, 2.285], [9.441, 1.237, 4.716], [9.813, 3.895, 5.514], [5.604, 2.484, 1.576], [0.97, 0.374, 2.939], [7.743, 1.979, 10.133], [0.321, 8.263, 3.669], [6.819, 1.424, 5.415], [4.291, 0.08, 1.596], [5.591, 4.613, 6.251], [7.088, 0.064, 7.597], [5.728, 8.428, 2.365], [3.051, 4.328, 1.555], [2.903, 2.131, 0.099], [8.969, 9.747, 1.677], [0.535, 10.155, 10.186], [7.285, 6.546, 5.167], [7.85, 7.754, 7.639], [2.085, 1.06, 8.038], [5.62, 8.957, 4.848], [9.617, 5.576, 1.222], [6.462, 5.536, 8.959], [3.8, 9.329, 6.68], [3.205, 6.336, 8.975], [1.649, 6.411, 2.236], [4.685, 6.225, 0.975], [5.052, 7.093, 7.067], [7.424, 7.241, 0.68], [10.16, 9.937, 7.696], [4.592, 1.754, 7.03], [4.302, 0.757, 4.502], [0.82, 5.037, 7.551], [8.019, 4.794, 6.802], [0.313, 2.231, 0.027], [6.698, 0.567, 3.011], [9.807, 6.582, 5.766], [5.036, 8.206, 9.497], [2.34, 8.204, 0.9], [7.946, 7.752, 3.073], [6.762, 10.026, 0.466], [3.126, 8.989, 3.642], [1.594, 5.046, 4.158], [2.3, 8.714, 8.47], [10.119, 2.337, 7.443]]}}, "run_times": ["melt and quench on the learned potential PET-MAD-S 1.6 (with VASP's single points, to correct its pressure), 6 runs (101 atoms): 6,741 to 7,530 s each on 4 vCPUs (AMD EPYC).", "r²SCAN+rVV10 relaxation in VASP, 6 runs (101 atoms): 221 to 521 s each on 16 vCPUs (AMD EPYC, Intel Xeon).", "r²SCAN response to a field in VASP, 4 runs (101 atoms): 921 to 1,797 s each on 16 vCPUs (AMD EPYC).", "r²SCAN+rVV10 force constants in VASP, 4 runs (101 atoms): 403 to 624 s each on 16 vCPUs (AMD EPYC, Intel Xeon).", "r²SCAN+rVV10 elastic constants in VASP, 6 runs (101 atoms): 590 to 994 s each on 16 vCPUs (AMD EPYC, Intel Xeon).", "HSE06 levels in VASP, 4 runs (101 atoms): 103 to 301 s each on 16 vCPUs (AMD EPYC, Intel Xeon).", "r²SCAN optical spectrum in VASP, 4 runs (101 atoms): 415 to 740 s each on 16 vCPUs (AMD EPYC, Intel Xeon)."]}